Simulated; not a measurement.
{"formula": "LaBiSnO6", "space_group": "P-31c", "property": "refractive index and optical absorption", "method": {"name": "r²SCAN by independent particles, moved to HSE06's gap, without excitons, local fields, phonons or spin–orbit coupling", "program": "dft", "known_error": "In our tests on 54 crystals with direct gaps over 1.2 eV, it missed the refractive index measured below the gap by 3% on average, while Abbe numbers were about a quarter too high, and absorption near the edge was often only half the measured."}, "notes": ["If p, d or f levels of Bi form a band edge, spin–orbit coupling mixes them, which can brighten a weak or forbidden transition, though not one that parity forbids. r²SCAN misplaces the f levels of La, so the transitions from or to them are unreliable.", "The onsets share the error of HSE06's gap. In our tests on 31 oxides and halides of Zn, Cd, Ga, In, Ge, Sn or Sb, HSE06's gap was nearly always narrower than the measured one, by 0.55 eV on average.", "The remaining notes are on the crystal's structure and ground state.", "The gap in r²SCAN is typically 20 to 30% too narrow, by our tests."], "structure": {"cell": {"a": 5.469, "c": 10.428}, "sites": [["La", "2b", 0, 0, 0], ["Bi", "2c", "1/3", "2/3", 0.25], ["Sn", "2d", "2/3", "1/3", 0.25], ["O", "12i", 0.0045, 0.3656, 0.64]], "relaxed_in": "r²SCAN", "starting_structure": "a calculated one from the Alexandria database"}, "values": {"refractive_index_at_long_wavelengths": 1.99, "electronic_permittivity": 3.95, "refractive_index_at_589_nm": 2.04, "refractive_index_at_589_nm_by_polarisation": {"across c": 2.06, "along c": 2.0}, "birefringence_at_long_wavelengths": 0.053, "birefringence_at_589_nm": 0.056, "abbe_number": 24, "onset_of_direct_absorption_at_1_per_μm_eV": 3.89, "onset_above_band_gap_eV": 0.28, "onset_of_direct_absorption_at_10_per_μm_eV": 4.28, "direct_absorption_at_589_nm_per_μm": 0, "efficiency_of_an_ideal_solar_cell_0.5_μm_thick_by_direct_absorption_percent": 0.2}, "ground_state": {"method": "r²SCAN", "program": "dft", "energy_above_hull_meV_per_atom": 36, "magnetic_order": "none"}, "notes_on_the_results": {"notes": ["Every transition is moved up by 0.97 eV, which makes the least direct gap 3.74 eV, as in HSE06. The band gap in HSE06 is 3.62 eV, and without phonons nothing is absorbed between the two.", "The transition across r²SCAN's least direct gap, at Γ, is weak: its Kane energy 2|p|²/m is 0.21 eV, as a mean over polarisations (0.31 across c and 0.00 along c). That is summed over the 4 transitions within about 0.03 eV of the lowest. The first transition at that point whose mean Kane energy is 1 eV or more lies 0.54 eV higher.", "The polarisations' onsets lie close together: their spread, from where one reaches 1 per μm to where all do, is 0.02 eV.", "Up to 11 eV, the mean ε₂, smoothed, has 5 peaks, of which the lowest in energy and the most prominent are 3.5 at 4.7 eV, 6.1 at 8.3 eV, 4.5 at 9.3 eV and 4.3 at 10.4 eV."]}, "run_times": {"this_property": ["HSE06 single point with band energies (18 atoms, 48 k-points, bands at 4 k-points): 45 s on 16 vCPUs (AMD EPYC).", "r²SCAN single point with independent-particle optics, 2 runs (18 atoms, 75 k-points): 18 s (1 k-point for the optics, 54 empty bands) and 15 min (81 empty bands) on 4 vCPUs (AMD EPYC).", "Together these used 72 vCPU-minutes."]}}